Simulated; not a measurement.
{"formula": "Li7OsO6", "space_group": "P1", "property": "magnetic ordering temperature, exchange couplings and magnons", "method": {"name": "r²SCAN fit to collinear orders' energies, with a classical Monte Carlo", "program": "The DFT code and UppASD 6.0.2", "known_error": "On insulators in our tests, it came within a quarter of the measured ordering temperature for 8 of 17, and was mostly too high."}, "notes": ["These values belong to the calculated collinear order, which may well not be the real one, and another order would have others.", "The couplings are from the energies of collinear orders, with the relaxed crystal held. 14 runs were made, in cells of up to 28 atoms. The k-meshes have 36 to 60 points.", "They are fitted to E = −Σ J e·e over pairs of unit vectors, so a positive J favours parallel spins. There are 7 couplings, out to 7.8 Å, which take in those of longer bonds. They have as many terms as there are energies, so nothing tests the fit.", "The model leaves out anisotropy, which can hold a collinear order against a small gain.", "The Curie–Weiss temperature is much rougher than an ordering temperature, and can have the wrong sign where couplings compete.", "A coupling's neighbours are the number of such pairs that an atom of its first site has, on average.", "With the same couplings, quantum spins S would have mean-field and Curie–Weiss temperatures (S + 1)/S times as large as these classical ones.", "The values leave out spin–orbit coupling.", "The remaining notes are on the crystal's structure and ground state.", "With spin–orbit coupling a gap in r²SCAN is usually too narrow, so it needn't be nearer the real one than the gap without.", "The magnetic orders were compared without spin–orbit coupling, which is strong on Os, and can change which is lowest.", "r²SCAN can choose the wrong magnetic order, or give one to a crystal that really has none."], "caution": "Some of these results are doubtful; see the notes after them.", "values": {"neel_temperature_K": null, "mean_field_temperature_K": null, "curie_weiss_temperature_K": -69, "model_keeps_the_order": false, "magnon_bandwidth_meV": null, "mean_spins_with_what_they_induce_μB": {"Os": 3.0}, "chief_couplings": [{"pair": "Os–Os", "distance_Å": 5.28, "neighbours": 2, "spins": "opposed", "J_meV": -1.88}, {"pair": "Os–Os", "distance_Å": 5.37, "neighbours": 2, "spins": "opposed", "J_meV": -2.51}, {"pair": "Os–Os", "distance_Å": 5.37, "neighbours": 2, "spins": "parallel", "J_meV": -0.85}, {"pair": "Os–Os", "distance_Å": 5.77, "neighbours": 2, "spins": "parallel", "J_meV": -1.78}, {"pair": "Os–Os", "distance_Å": 5.88, "neighbours": 2, "spins": "opposed", "J_meV": -1.46}, {"pair": "Os–Os", "distance_Å": 5.88, "neighbours": 2, "spins": "opposed", "J_meV": -0.39}, {"pair": "Os–Os", "distance_Å": 7.81, "neighbours": 2, "spins": "parallel", "J_meV": -0.02}]}, "structure": {"cell": {"a": 5.28, "b": 5.368, "c": 5.767, "alpha": 90.95, "beta": 115.86, "gamma": 119.41}, "sites": [["Li", "1a", 0, 0, 0], ["Li", "1a", 0.04, 0.8528, 0.4264], ["Li", "1a", 0.1495, 0.2544, 0.7283], ["Li", "1a", 0.4512, 0.7512, 0.01], ["Li", "1a", 0.5921, 0.1297, 0.3782], ["Li", "1a", 0.6836, 0.3518, 0.0047], ["Li", "1a", 0.8959, 0.5978, 0.7419], ["Os", "1a", 0.3036, 0.5039, 0.3846], ["O", "1a", 0.1412, 0.7271, 0.1428], ["O", "1a", 0.1566, 0.5846, 0.6199], ["O", "1a", 0.4159, 0.3953, 0.1248], ["O", "1a", 0.4509, 0.2766, 0.6116], ["O", "1a", 0.768, 0.8648, 0.6053], ["O", "1a", 0.8484, 0.1288, 0.1793]], "relaxed_in": "r²SCAN", "starting_structure": "a calculated one from the Materials Project"}, "ground_state": {"method": "r²SCAN", "program": "dft", "energy_above_hull_meV_per_atom": 2, "magnetic_order": "antiferromagnetic"}, "notes_on_the_results": {"notes": ["All of one atom's couplings add up to: Os +7.17 meV. In such a sum each counts as positive where it favours this order. In the model, parallel spins lie 12 meV per spin above this order, with the structure held.", "Cooled in UppASD, the model ends in a spiral or canted state, 0.60 meV per spin below this order. That gain is 14.3% of the cooled state's energy. In that state the Os–Os pairs at 5.77 Å that are parallel in this order have a mean cosine of −0.50, and the Os–Os pairs at 5.88 Å that are opposed in this order have a mean cosine of +0.14.", "In a classical Monte Carlo (UppASD) the cooled state orders at 16 K, against 32 K in mean field. Since that state isn't the collinear order that was calculated, neither of its temperatures is given as a value.", "The remaining notes are on the crystal's structure and ground state.", "Without a U, the gap in r²SCAN of a compound with moments on an open d shell can be several times too narrow."]}, "run_times": {"this_property": ["r²SCAN single point, 14 runs (28 atoms, spin-polarised): from 10 s (36 k-points) to 25 s (60 k-points) on 16 vCPUs (Intel Xeon), summing to 3.6 min.", "UppASD, classical Heisenberg Monte Carlo temperature scan with the model's ground state (2 spins and 14 couplings per cell, supercells of some thousands of spins): 42 s on 16 vCPUs (AMD EPYC).", "Together these used 69 vCPU-minutes."]}}